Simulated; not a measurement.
{"formula": "Mo2Se3S", "space_group": "P3m1", "property": "point defect", "of": {"defect": "S on Se's site", "site": ["Se", "1a", 0, 0, 0.6193]}, "method": {"name": "HSE06 supercell at one k-point, with the atoms held where r²SCAN+rVV10 left them after a search in PBEsol, and corrected for its size", "program": "VASP 6.6.1, with our DFT code for the band gap and the permittivities, and pydefect 0.10.1 for the correction", "known_error": "This sort of defect wasn't checked systematically, but donors' levels deeper than 0.1 eV were 0.3 eV from measured ones on average, and anion vacancies' 0.5 eV."}, "notes": ["Charges from +2 to −2 were calculated, in a supercell of 54 atoms whose images lie 9.8 Å apart. There, at one mean-value k-point, away from Γ, VASP relaxed 15 defect structures with PBEsol, and then, with r²SCAN+rVV10, the best at each charge that the defect held. A relaxation stops, often at its first step in the second functional, once it is predicted to gain under 4 meV more in the first or 8 meV in the second, and that gain is counted. One that runs out of steps may have up to 50 meV left. The size correction (after Kumagai and Oba) uses a static permittivity of 6.6 to 16.1 by axis. Of three sites it is on the one that is lowest at a charge of 0, by 0.02 and 0.04 eV in PBEsol. Its other charges were started only there, and on another site its levels may differ.", "VASP then ran HSE06 on one of the defect's structures and on the perfect cell, with the atoms held. Those are the states that were stable in r²SCAN or might become so, and the hybrid hasn't tested any other charge. The valence-band top is the perfect cell's highest level, moved by r²SCAN's step from its k-point to the true top, and the gap of 1.2 eV is HSE06's by our DFT code.", "An electron that might trap itself beside it wasn't sought. Only the nearest neighbours are listed, so longer bonds may be left out."], "caution": "The crystal's structure or ground state is in some doubt; see the notes after the results.", "values": {"host_band_gap_eV": 1.22, "stable_charges": [0], "transition_levels": []}, "structure": {"cell": {"a": 3.271, "c": 12.923}, "sites": [["Mo", "1a", 0, 0, 0], ["Mo", "1b", "1/3", "2/3", 0.4902], ["Se", "1a", 0, 0, 0.361], ["Se", "1a", 0, 0, 0.6193], ["Se", "1b", "1/3", "2/3", 0.8699], ["S", "1b", "1/3", "2/3", 0.117]], "relaxed_in": "r²SCAN+rVV10", "starting_structure": "a calculated one from the Open Quantum Materials Database"}, "ground_state": {"method": "r²SCAN+rVV10", "program": "our DFT code", "energy_above_hull_meV_per_atom": 7, "magnetic_order": "none"}, "notes_on_the_results": {"notes": ["The defect is neutral at every Fermi level, with no level found in the gap. No positive state was found to be stable in the gap. No negative state was found to be stable in the gap.", "Counting from the valence-band top, the study from r²SCAN+rVV10's energies, in the same gap, has no level in the gap.", "At a charge of 0, it has 3 Mo at 2.39 Å, where Se had 3 Mo at 2.52 Å.", "The remaining notes are on the crystal's structure and ground state.", "At its size, the gap in r²SCAN+rVV10 is typically 20 to 40% too narrow, by our tests, and can be under half the real one."]}, "run_times": {"this_property": ["Our DFT code, r²SCAN single point, 2 runs (6 atoms): 4 s (98 k-points) and 7 s (432 k-points) on 4 vCPUs (AMD EPYC).", "Our DFT code, r²SCAN single point with band energies, 3 runs (6 atoms, 225 k-points): from 5 s (bands at 12 k-points) to 13 s (bands at 123 k-points) on 4 vCPUs (AMD EPYC), summing to 27 s.", "Our DFT code, HSE06 single point with band energies (6 atoms, 144 k-points, bands at 2 k-points): 42 s on 16 vCPUs (AMD EPYC).", "Our DFT code, HSE06 single point (6 atoms, 144 k-points): 31 s on 16 vCPUs (AMD EPYC).", "Our DFT code, r²SCAN DFPT Γ-point phonons, permittivity and Born charges with their ground state (6 atoms, 225 k-points, 225-point k-mesh for the density and further k-points of its own for the field's response): 28 s on 16 vCPUs (AMD EPYC).", "pydefect, finite-size charge corrections, 12 runs: 2 to 3 s each on 4 vCPUs (AMD EPYC), summing to 29 s.", "Its runs, timed or not, include those on the perfect crystal, and the semilocal search for the defect's structures."]}}